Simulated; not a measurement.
{"formula": "ErMo(CN)8·4H2O", "space_group": "P4/nmm", "property": "band gap and magnetic moments under pressure", "method": {"name": "r²SCAN+rVV10, from cells of slightly less and more volume with the shape and atoms relaxed, at 0 K", "program": "our DFT code", "known_error": "In our tests of r²SCAN on nine mostly stiff crystals without moments, the gap's dE/d ln V was on average 1.0 eV from the measured one and its dE/dP 7 meV per GPa, though a soft crystal's error per GPa can be many times that, and those tests say nothing of a magnet's slopes; none of those tests used our PAW files with 4f in the core."}, "notes": ["Its molecules, chains or layers are only weakly bound to one another, so the modulus, and any slope per GPa, is rough.", "With 4f held in the core, the band edges are those of the other electrons, and the real crystal may have a 4f level between them.", "The remaining notes are on the crystal's structure and ground state.", "Er is calculated as trivalent, with its 4f electrons held in the core, so their moment and levels are left out. Its PAW file is pslibrary's, regenerated with an added f projector that was set by agreement with VASP.", "Without a U, the gap in r²SCAN+rVV10 of a compound with moments on an open d shell can be several times too narrow.", "r²SCAN+rVV10 can choose the wrong magnetic order, or give one to a crystal that really has none."], "structure": {"origin_choice": 2, "cell": {"a": 10.398, "c": 7.657}, "sites": [["Er", "2c", 0.25, 0.25, 0.2926], ["Mo", "2a", 0.75, 0.25, 0], ["C", "8i", 0.25, 0.5526, 0.0802], ["C", "8i", 0.25, 0.6295, 0.7723], ["O", "8j", 0.1147, 0.1147, 0.4508], ["N", "8i", 0.25, 0.0524, 0.1298], ["N", "8i", 0.25, 0.5661, 0.6482], ["H", "16k", 0.0432, 0.1501, 0.5186]], "relaxed_in": "r²SCAN+rVV10", "starting_structure": "a measured one from the Crystallography Open Database"}, "values": {"gap_slope_with_pressure_meV_per_GPa": -42.5, "gap_slope_with_log_volume_eV": 1.58, "least_direct_gap_slope_with_log_volume_eV": 1.27, "log_moment_slope_with_log_volume": 0.18, "hydrostatic_bulk_modulus_GPa": 37.1}, "ground_state": {"method": "r²SCAN+rVV10", "program": "our DFT code", "energy_above_hull_meV_per_atom": 380, "band_gap_eV": 1.34, "magnetic_order_without_4f_moments": "antiferromagnetic"}, "notes_on_the_results": {"notes": ["With 2% less and more volume (steps of 0.02 in ln V), and the shape and atoms relaxed, in the same magnetic order, the pressure changes by +0.77 and −0.72 GPa, which is a bulk modulus of 37.1 GPa. Each 1% of volume changes a by 0.23% and c by 0.53%.", "The r²SCAN+rVV10 gap changes by −32 meV when squeezed and by +31 meV when stretched, so dE/d ln V is 1.58 eV and dE/dP is −42.5 meV per GPa.", "The least direct gap changes by −26 meV when squeezed and by +25 meV when stretched, so its dE/d ln V is 1.27 eV and its dE/dP is −34.3 meV per GPa.", "The integral of the spin density's size, which is 0.05 μB per atom, changes by −0.38% when squeezed and by +0.35% when stretched, so d ln m/d ln V is 0.18."]}, "run_times": {"this_property": ["Our DFT code, r²SCAN+rVV10 relaxation in a fixed cell, 5 runs (60 atoms, 54 k-points, spin-polarised): from 43 s (3 steps) to 2.4 min (6 steps) on 16 vCPUs (AMD EPYC), summing to 6.6 min.", "Our DFT code, r²SCAN+rVV10 single point with band energies, 3 runs (60 atoms, 54 k-points, spin-polarised): from 34 s to 53 s (both of those: bands at 16 k-points) on 16 vCPUs (AMD EPYC), summing to 2.3 min.", "Together these used 2.4 vCPU-hours."]}}